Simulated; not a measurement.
{"formula": "Zn2Sn2As3P", "space_group": "C2", "property": "electric field gradients and quadrupole couplings", "method": {"name": "r²SCAN+rVV10", "program": "dft", "known_error": "In our tests on 74 crystals, 83 quadrupole couplings of various elements lay typically 10% from the measured ones, and within 25% four times in five, though small ones can be far off."}, "notes": ["The gradients are for atoms at rest. Vzz is the tensor's principal value of largest size. A coupling is the size of eQVzz/h, for the isotope's tabulated quadrupole moment Q (Stone, IAEA, INDC(NDS)-0833, 2021). A site's number counts its element's sites in the structure's order.", "Spin–orbit coupling is left out, which can move the gradients at and beside Sn. In our tests it moved some heavy elements' by next to nothing, and Bi's in Bi₂Se₃ by over half."], "caution": "The crystal's structure or ground state is in some doubt; see the notes after the results.", "values": {"sites": {"Zn": {"Vzz_1e21_V_per_m2": -1.55, "asymmetry": 0.1, "isotope": "67Zn", "quadrupole_coupling_size_MHz": 4.58, "highest_NQR_line_MHz": 1.37}, "Sn": {"Vzz_1e21_V_per_m2": -0.86, "asymmetry": 0.1}, "As1": {"Vzz_1e21_V_per_m2": -16.6, "asymmetry": 0.56, "Vzz_axis": "at 34° to its shortest bond (to Zn)", "isotope": "75As", "quadrupole_coupling_size_MHz": 125, "highest_NQR_line_MHz": 65.5}, "As2": {"Vzz_1e21_V_per_m2": -16.4, "asymmetry": 0.59, "Vzz_axis": "at 32° to its shortest bond (to Zn)", "isotope": "75As", "quadrupole_coupling_size_MHz": 123, "highest_NQR_line_MHz": 65.2}, "P": {"Vzz_1e21_V_per_m2": -6.24, "asymmetry": 0.71}}}, "structure": {"cell": {"a": 12.963, "b": 5.793, "c": 5.776, "beta": 116.41}, "sites": [["Zn", "4c", 0.1207, 0, 0.8608], ["Sn", "4c", 0.1243, 0.4877, 0.3778], ["As", "2a", 0, 0.7659, 0], ["As", "4c", 0.25, 0.7416, 0.7769], ["P", "2b", 0, 0.2249, 0.5]], "relaxed_in": "r²SCAN+rVV10", "starting_structure": "a calculated one from the Open Quantum Materials Database"}, "ground_state": {"method": "r²SCAN+rVV10", "program": "dft", "energy_above_hull_meV_per_atom": 2, "magnetic_order": "none"}, "notes_on_the_results": {"notes": ["By Löwdin's projections, As1's p orbital along the axis of Vzz holds 1.59 electrons, and the two across it 1.22 each on average; As2's p orbital along the axis of Vzz holds 1.60 electrons, and the two across it 1.21 each on average. These counts move charge from anions to cations, so they compare only between sites with like neighbours, and to about 0.03 electron. They can explain a change of tens of percent in a gradient, but no smaller one.", "The remaining notes are on the crystal's structure and ground state.", "At its size, the gap in r²SCAN+rVV10 is typically 20 to 40% too narrow, by our tests, and can be under half the real one."]}, "run_times": {"this_property": ["r²SCAN+rVV10 single point with electric field gradients (8 atoms, 200 k-points): 25 s on 4 vCPUs (Intel Xeon).", "r²SCAN+rVV10 single point (8 atoms, 200 k-points): 44 s on 4 vCPUs (Intel Xeon).", "Together these used 4.6 vCPU-minutes."]}}